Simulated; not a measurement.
{"property": "XPS core-level shifts at a defect", "host": "cubic BN", "formula": "BN", "space_group": "F-43m", "defect": "Sc on a site of B", "symbol": "Sc_B(0)", "charge": 0, "series": ["Core-level shifts of the host's atoms around a guest on a site of B in cubic BN"], "method": "Every value is calculated by DFT, and not measured, in the plane-wave PAW program VASP 6.6.1. The cell has 216 sites, on a lattice from r²SCAN in our DFT code, with one mean-value k-point, a cutoff of 410 eV and the PAW files B_GW, N and Sc_sv. The start is the lowest state of this charge in an earlier search of many sites, shapes and spins, in r²SCAN and HSE06. Its relaxation is in the meta-GGA r²SCAN, as a closed shell. That state's bonds, charges and core levels are used to choose at most three atoms, within 5.5 Å of the defect. On that structure, r²SCAN, the screened hybrid HSE06 and the GGA PBEsol give each one's binding energy as the difference of two total energies (ΔSCF), without and with a whole core hole. Its electron leaves the cell, the valence electrons relax, and the atoms and the other core electrons are held. The hole has no spin, and there is no spin–orbit coupling. Such an energy holds a constant of the PAW file, so only its shift is given, from a reference in the same supercell. Our own code aligns each cell with the perfect one by its far atoms' core levels, and takes out the potential of a charged defect's images, as Kumagai and Oba's point charges (Phys. Rev. B 89, 195205) in the crystal's calculated static permittivity. Bader charges are from critic2, with the smooth valence density summed in the whole density's basins, so they can differ from all-electron ones. The warm-ups start from neutral atoms' density, which in a charged cell draws a harmless warning from VASP's mixer (BRMIX).", "definitions": "A positive shift is to a higher binding energy. It's that between two peaks of one sample, with one Fermi level, in the limit of few defects. A defect that moves the Fermi level also moves all the peaks together, which isn't counted. A charged defect's own potential is counted, with no screening by free carriers or by a nearby defect of the other sign. The initial-state part is from the Kohn–Sham core level in the ground state, and the screening part is the rest, which is negative where the electrons screen the hole better than at the reference. The final state is the one that an SCF with a closed shell reached, and there are no satellites, widths or intensities. Few atoms lie beside a dilute defect, so a shift doesn't show that its peak could be seen. A small v is a vacancy.", "lab_check": "This method missed its lab check, whose mark was a mean miss of 25%. On 36 shifts of a host's atom with one or two known bonds changed, r²SCAN's mean miss was 0.63 eV, or 56% of the measured shifts' mean size (59% in HSE06 and 52% in PBEsol). Of the 34 that were measured at 0.3 eV or more, it gave 33 the right sign and 1 almost no shift, but it gave the smaller shift of Si–H in silicon the wrong sign. All are lines of O, C, Si, Ge or As, so no metal's line was checked, and none was measured at a lone defect in a bulk crystal. They are of the same bond at a surface, at an interface or in a film, where its strain, screening and charge differ. Our shift was too large in 13 of the 14 where our defect was charged (mostly O–H), and too small in 15 of the 22 where it was neutral. On 6 shifts between two forms of a guest, mostly in heavily doped or implanted samples, r²SCAN's mean miss was 2.55 eV (89%), with every sign right. Most of that miss is from two shifts in SiO₂ between forms of opposite charge, which it made about 2.5 times too large.", "known_error": "In our tests in r²SCAN, a cell about twice as large moved 35 shifts at 16 charged defects by a mean 0.02 eV (1.5% of their mean size) and at most 0.08, and 12 shifts at 6 neutral ones by a mean 0.04 eV (6%) and at most 0.15, at a deep defect in silicon. A cutoff of 600 eV with harder PAW files for the light elements moved 20 shifts by a mean 0.01 eV (0.7%). Like atoms' core levels in the perfect cells differ by up to 0.04 eV, and mostly by under 0.01, so a shift of under 0.1 eV means little. Searching 47 defects again, with three times the random moves, found a state that was over 0.1 eV lower at 5 of their 154 stable charges (3%), all in oxides.", "notes": ["Sc's own line isn't given, as this defect is the reference for Sc's other forms in this crystal.", "In our test on one pair of gas molecules, the frozen core of this PAW file for B made the B 1s shift 7% larger than all-electron ΔSCF's in PySCF."], "lines": [{"line": "N 1s", "atom": "N5", "which": "the N whose bonds the defect changes most, or one of several such, which is on or near a site of its own, 1.9 Å from the nearest part of the defect", "neighbours_in_r²SCAN": "3 B at 1.51 Å and 1 Sc at 1.89 Å", "Bader_charge_in_r²SCAN_e": -2.11, "against": "the line of N in the perfect crystal", "shift_eV": {"r²SCAN": -1.16, "HSE06": -1.19, "PBEsol": -1.14}, "agreement_between_methods": "The three methods agree on the sign. They span 0.05 eV, or 4% of their mean size.", "parts_in_r²SCAN_eV": {"initial_state": -1.14, "screening": -0.02}, "alignment_and_images_included_in_r²SCAN_eV": 0.08, "reference_sites_in_r²SCAN": [{"neighbours": "4 B at 1.56 Å", "Bader_charge_e": -2.19}]}, {"line": "B 1s", "atom": "B21", "which": "of the B at and around the defect, the one with the largest initial-state shift, which is on or near a site of its own, 5.1 Å from the nearest part of the defect", "neighbours_in_r²SCAN": "4 N at 1.53 to 1.57 Å", "Bader_charge_in_r²SCAN_e": 2.2, "against": "the line of B in the perfect crystal", "shift_eV": {"r²SCAN": -0.11, "HSE06": -0.11, "PBEsol": -0.11}, "agreement_between_methods": "The three methods agree on the sign. They span 0.00 eV, or 0% of their mean size.", "parts_in_r²SCAN_eV": {"initial_state": -0.12, "screening": 0.01}, "alignment_and_images_included_in_r²SCAN_eV": 0.08, "reference_sites_in_r²SCAN": [{"neighbours": "4 N at 1.56 Å", "Bader_charge_e": 2.19}]}], "structure_in_r²SCAN": {"shape": "One Sc lies on a 4-fold site of B, with 4 N at 1.89 Å.", "largest_force_eV_per_Å": 0.02, "triplet_above_the_closed_shell_at_this_structure_and_k_point_eV": 5.45, "nearest_and_most_shifted_atoms": {"columns": "atom, x, y and z (Å from the defect's middle), Bader charge (e), and initial-state shift (eV; B 1s and N 1s) from its own site in the perfect crystal, or for one of the defect's own atoms from its reference", "rows": ["Sc1 0.000 0.000 0.000 +1.73 –", "N2 -1.093 1.088 -1.087 -2.11 -1.13", "N3 1.088 -1.093 -1.087 -2.11 -1.13", "N4 1.088 1.087 1.093 -2.11 -1.13", "N5 -1.090 -1.091 1.091 -2.11 -1.14", "B6 1.854 1.854 0.037 +2.19 +0.04", "B7 -0.037 1.854 -1.853 +2.19 +0.04", "B8 1.854 -0.037 -1.853 +2.19 +0.04", "B9 -1.858 0.032 -1.853 +2.19 +0.03", "B10 0.032 -1.858 -1.853 +2.19 +0.03", "B11 -1.858 1.854 -0.032 +2.19 +0.03", "B12 1.854 -1.858 -0.031 +2.19 +0.03", "B13 0.032 1.853 1.858 +2.19 +0.03", "B14 1.854 0.032 1.858 +2.19 +0.03", "B15 -1.857 -1.857 0.037 +2.19 +0.03", "B16 -1.857 -0.036 1.858 +2.19 +0.03", "N17 0.897 0.897 -2.709 -2.19 +0.14", "N18 0.897 2.710 -0.897 -2.19 +0.14", "N19 2.710 0.897 -0.897 -2.19 +0.14", "N20 -0.902 -0.902 -2.710 -2.19 +0.14", "B21 3.627 0.002 3.631 +2.20 -0.12"]}, "primitive_cell_Å": ["1.8049 -1.8049 0.0000", "-1.8049 0.0000 -1.8049", "1.8049 1.8049 0.0000"], "supercell_matrix": [[-3, 0, 3], [-3, 0, -3], [-3, -6, -3]], "nearest_image_Å": 10.8}, "run_times": ["r²SCAN relaxation in VASP, with core levels and a triplet's single point (216 atoms): 560 s on 16 vCPUs (AMD EPYC).", "r²SCAN relaxation of the perfect cell in VASP, with core levels (216 atoms): 154 s on 16 vCPUs (AMD EPYC).", "r²SCAN single point in VASP, and its Bader charges in critic2, 2 runs (216 atoms): 139 to 168 s each on 16 vCPUs (AMD EPYC).", "r²SCAN single points without a core hole and with each, in VASP, from a semilocal warm-up, 3 runs (216 atoms): 161 to 410 s each on 16 vCPUs (AMD EPYC).", "HSE06 single point without a core hole, in VASP, from a semilocal warm-up, 2 runs (216 atoms): 555 to 2,492 s each on 16 vCPUs (AMD EPYC, Intel Xeon).", "HSE06 single point with a core hole, in VASP, from a semilocal warm-up, 4 runs (216 atoms): 319 to 2,649 s each on 16 vCPUs (AMD EPYC, Intel Xeon).", "PBEsol single points without a core hole and with each, in VASP, from a semilocal warm-up, 3 runs (216 atoms): 101 to 165 s each on 16 vCPUs (AMD EPYC).", "PBEsol single point without a core hole, in VASP, from a semilocal warm-up (216 atoms): 150 s on 16 vCPUs (AMD EPYC)."]}